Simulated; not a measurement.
{"formula": "Bi2GeSe4", "space_group": "R3m", "property": "Seebeck coefficient against doping and temperature", "of": {"carriers": "holes"}, "method": {"name": "Boltzmann equation at a constant relaxation time, on r²SCAN's bands with spin–orbit coupling and without rVV10", "program": "The DFT code and BoltzTraP2 26.3.1", "known_error": "In our tests on six undoped semimetals at 300 K, it had the wrong sign in four, and missed the measured coefficients by 9 to 177 μV/K. In later tests with the DFT code on ScAs and WSi₂, whose bands overlap by over 1 eV, it had the right signs, and missed their small coefficients by up to 7 μV/K. In our tests on 18 doped crystals with gaps under 1 eV in r²SCAN, it missed 76 measured coefficients by 24 μV/K in the median, and nine in ten by under 100."}, "notes": ["BoltzTraP2 interpolated the bands from 409 k-points that symmetry leaves distinct, and misses further points near the edges by about 1 meV.", "Each mass is that of one parabolic band with as many holes and the same conductivity or Seebeck coefficient. Those are of the holes alone, and count the undoped crystal's own among them.", "The values without an axis are for grains of all orientations side by side.", "While one sign of carrier conducts, the coefficient depends on how the relaxation time changes with energy, and not on its length. The second set of values has scattering in proportion to the density of states, which in doped crystals missed measurements by more, nearly always falling short, and sometimes had the wrong sign. Among undoped semimetals it had the measured sign in CoSi, NbP, NbAs, TaAs and ScAs, but on r²SCAN's bands not in Fe₂VAl.", "Doping only moves the Fermi level in the static crystal's bands, which is crude at 10²¹ per cm³. Phonon drag and polarons are left out, and whether the crystal can be so doped or so heated isn't calculated.", "The remaining notes are on the crystal's structure and ground state.", "Without spin–orbit coupling, the gap in r²SCAN+rVV10 of a compound of Pb, Bi or Po can be far wider than the real one, as it is in PbTe and Bi₂Te₃.", "With spin–orbit coupling a gap in r²SCAN+rVV10 is usually too narrow, so it needn't be nearer the real one than the gap without."], "caution": "Some of these results are doubtful; see the notes after them.", "structure": {"cell": {"a": 4.068, "c": 39.996}, "sites": [["Bi", "3a", 0, 0, 0], ["Bi", "3a", 0, 0, 0.4317], ["Ge", "3a", 0, 0, 0.5709], ["Se", "3a", 0, 0, 0.1378], ["Se", "3a", 0, 0, 0.2927], ["Se", "3a", 0, 0, 0.7147], ["Se", "3a", 0, 0, 0.8736]], "relaxed_in": "r²SCAN+rVV10", "starting_structure": "a calculated one, made by putting other elements into a structure from the Materials Project or the Crystallography Open Database and relaxing it with the learned potential PET-OMat"}, "values": {"net_doping_per_cm3": [1e+18, 1e+19, 1e+20, 1e+21], "seebeck_coefficient_microvolt_per_K": {"300 K": [46, 82, 97, 29], "600 K": [23, 35, 103, 53], "900 K": [-6, 0, 55, 74]}, "seebeck_coefficient_with_scattering_by_density_of_states_microvolt_per_K": {"300 K": [12, 17, 9, -8], "600 K": [-35, -31, -5, 4], "900 K": [-49, -48, -35, 6]}, "seebeck_coefficient_by_axis_microvolt_per_K": {"a": {"300 K": [26, 67, 100, 27], "600 K": [5, 17, 96, 51], "900 K": [-19, -13, 41, 70]}, "c": {"300 K": [131, 136, 88, 34], "600 K": [132, 136, 135, 61], "900 K": [78, 84, 121, 87]}}, "conductivity_over_relaxation_time_1e18_per_ohm_m_s": {"300 K": [2.2, 2.4, 6.9, 27], "600 K": [5.0, 5.1, 6.8, 25], "900 K": [8.1, 8.1, 8.6, 23]}, "conductivity_over_relaxation_time_by_axis_1e18_per_ohm_m_s": {"a": {"300 K": [2.7, 2.9, 8.1, 32], "600 K": [6.4, 6.4, 8.2, 30], "900 K": [10, 10, 11, 28]}, "c": {"300 K": [1.2, 1.5, 4.6, 16], "600 K": [2.2, 2.3, 3.9, 15], "900 K": [3.3, 3.4, 4.3, 15]}}, "undoped_seebeck_coefficient_microvolt_per_K": {"300 K": 41, "600 K": 22, "900 K": -7}, "undoped_seebeck_coefficient_with_scattering_by_density_of_states_microvolt_per_K": {"300 K": 10, "600 K": -35, "900 K": -49}, "undoped_seebeck_coefficient_by_axis_microvolt_per_K": {"a": {"300 K": 21, "600 K": 3, "900 K": -20}, "c": {"300 K": 130, "600 K": 131, "900 K": 77}}, "undoped_conductivity_over_relaxation_time_1e18_per_ohm_m_s": {"300 K": 2.2, "600 K": 5.0, "900 K": 8.1}, "undoped_conductivity_over_relaxation_time_by_axis_1e18_per_ohm_m_s": {"a": {"300 K": 2.7, "600 K": 6.4, "900 K": 10}, "c": {"300 K": 1.2, "600 K": 2.2, "900 K": 3.3}}, "undoped_carriers_of_each_sign_per_cm3": {"300 K": 1.4e+19, "600 K": 4.6e+19, "900 K": 9.1e+19}, "fermi_level_below_the_valence_band_top_eV": {"300 K": [0.02, 0.04, 0.1, 0.3], "600 K": [0.01, 0.02, 0.07, 0.28], "900 K": [-0.01, 0.0, 0.04, 0.27]}, "conductivity_mass_in_electron_masses": {"300 K": [0.28, 0.29, 0.41, 1.0], "600 K": [0.49, 0.5, 0.56, 1.1], "900 K": [0.7, 0.71, 0.75, 1.2]}, "seebeck_mass_in_electron_masses": {"300 K": [0.6, 0.63, 0.79, 0.95], "600 K": [0.8, 0.81, 0.85, 0.9], "900 K": [0.88, 0.88, 0.89, 0.91]}, "highest_power_factor_over_relaxation_time_1e10_W_per_m_K2_s": {"300 K": 6.6, "600 K": 12, "900 K": 14}, "doping_at_that_power_factor_per_cm3": {"300 K": 9e+19, "600 K": 3e+20, "900 K": 6e+20}, "seebeck_coefficient_at_that_power_factor_microvolt_per_K": {"300 K": 102, "600 K": 98, "900 K": 91}, "with_a_coefficient_of_at_least_100_microvolt_per_K": {"highest_power_factor_over_relaxation_time_1e10_W_per_m_K2_s": {"600 K": 12}, "doping_at_that_power_factor_per_cm3": {"600 K": 3e+20}, "seebeck_coefficient_at_that_power_factor_microvolt_per_K": {"600 K": 100}}, "overlap_of_these_bands_eV": 0.01}, "ground_state": {"method": "r²SCAN+rVV10", "program": "dft", "energy_above_hull_meV_per_atom": 47, "magnetic_order": "none"}, "notes_on_the_results": {"notes": ["The undoped crystal's own electrons and holes change the coefficient by 10 μV/K or more up to 10¹⁹ per cm³ at 300 K, up to 10²⁰ at 600 K and up to 10²⁰ at 900 K, and the second set's often at heavier doping and lower temperature too. Those values, of which some even have their sign reversed, hang on the overlap, and on giving electrons and holes the same relaxation time. r²SCAN can close a real gap. HSE06 gives these bands a gap of 0.03 eV.", "The bands have next to no gap or overlap, against a gap of 0.34 eV without spin–orbit coupling. A narrow gap or an overlap can change much with the method, and these results with it.", "Within 0.3 eV of their top, the valence bands have maxima at a point near k = (0, 0.08, 0.39) (6 valleys, in one spin–orbit branch) and at a point near k = (0.16, 0, 0.55) (6 valleys, in one spin–orbit branch, 0.20 eV lower). Here k is in the reciprocal axes of the conventional cell. Valleys with a barrier of under 15 meV between them count as one. Where the coupling parts the spins, a valley that is named for a point may lie beside it.", "The undoped values hang on the overlap, and the coefficient above all on the assumption that electrons and holes have the same relaxation time. At 600 K the two sets disagree even in its sign, so the bands alone don't settle it.", "The highest power factor is sought among the dopings of 10¹⁷ to 10²¹ per cm³ that give the coefficient the carriers' own sign, and leave the Fermi level within 0.5 eV of the overlap. At 600 and 900 K its coefficient is under 100 μV/K in size, so the carriers' own conduction of heat would leave a poor thermoelectric.", "The remaining notes are on the crystal's structure and ground state.", "Another structure of this formula, one built by analogy with a form of PbBi₂Se₄, in space group R-3m, lies 20 meV per atom below the crystal."]}, "run_times": {"this_property": ["r²SCAN single point, 2 runs (7 atoms): 5 s (64 k-points) and 7 s (256 k-points) on 4 vCPUs (AMD EPYC 9R45).", "r²SCAN single point with band energies, 2 runs (7 atoms, 128 k-points): 16 s (bands at 22 k-points) and 23 s (bands at 89 k-points) on 4 vCPUs.", "r²SCAN+SOC single point with band energies, 4 runs (7 atoms, 98 k-points): from 14 s (bands at 30 k-points) to 54 s (bands at 208 k-points) on 16 vCPUs (AMD EPYC), summing to 2.0 min.", "BoltzTraP2, band interpolation and Boltzmann transport (7 atoms, 10 bands, 409 irreducible k-points): 13 s on 4 vCPUs (AMD EPYC).", "BoltzTraP2, band interpolation and search for valleys (7 atoms, 10 bands, 409 irreducible k-points): 11 s on 4 vCPUs (AMD EPYC).", "Together these used 37 vCPU-minutes."]}}